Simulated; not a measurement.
{"formula": "La2IrCu3Ga4", "space_group": "P-4m2", "property": "Bader charges", "method": {"name": "r²SCAN, with Bader's analysis of the density", "program": "our DFT code", "known_error": "In our tests on over 100 crystals, our DFT code's and VASP's mean charges of an element differed by 0.01 e in the median, and by about 0.3 e at most, in perchlorates, where our DFT code's match a calculation with all the electrons."}, "notes": ["Sites are numbered by element in the order of the structure's list, and are given only where an element's atoms differ by 0.05 e or more.", "A Bader charge is not an oxidation state: in a salt it's usually smaller, and in an alloy it also counts how the atoms share the space.", "Our own script averages the atoms' charges, and gives any maximum of the density on a bond between two like atoms of a non-metal or metalloid to those atoms.", "Electrons between the atoms, as in an electride, count as an atom's unless the density has a maximum there.", "The values leave out spin–orbit coupling."], "values": {"mean_charges_e": {"La": 1.55, "Ir": -1.27, "Cu": -0.49, "Ga": -0.09}, "charges_of_unlike_sites_e": {"Cu1": -0.21, "Cu2": -0.63, "Ga1": -0.17, "Ga2": -0.19, "Ga3": 0.0}, "mean_basin_volumes_Å3": {"La": 21.6, "Ir": 23.6, "Cu": 16.4, "Ga": 17.0}}, "structure": {"cell": {"a": 4.259, "c": 10.158}, "sites": [["La", "2g", 0, 0.5, 0.2497], ["Ir", "1a", 0, 0, 0], ["Cu", "1b", 0.5, 0.5, 0], ["Cu", "2g", 0, 0.5, 0.6287], ["Ga", "1c", 0.5, 0.5, 0.5], ["Ga", "1d", 0, 0, 0.5], ["Ga", "2g", 0, 0.5, 0.8732]], "relaxed_in": "r²SCAN", "starting_structure": "a calculated one from the Alexandria database"}, "ground_state": {"method": "r²SCAN", "program": "our DFT code", "energy_above_hull_meV_per_atom": 35, "magnetic_order": "none"}, "run_times": {"this_property": ["Our DFT code, r²SCAN single point with Bader charges (10 atoms, 486 k-points): 59 s on 4 vCPUs (AMD EPYC)."]}}